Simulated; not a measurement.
{"formula": "BaIn4Sn2", "space_group": "P4_2/mnm", "property": "plasma frequency and Fermi velocity", "method": {"name": "r²SCAN", "program": "The DFT code and BoltzTraP2 26.3.1", "known_error": "In our tests on 28 metals, its plasma frequencies missed the measured ones by 13% in the median and were mostly too high, most of all in the magnets Fe and FeSn, at 1.7 and 2.6 times the measured."}, "notes": ["BoltzTraP2 interpolated the bands from 858 irreducible k-points. The sums over the Fermi surface are at 300 K, without spin–orbit coupling. The plasma frequency is Drude's, unscreened. All electrons are taken to have one mean free path λ, which isn't calculated. Correlations that make electrons heavier are left out.", "The remaining notes are on the crystal's structure and ground state.", "r²SCAN puts grey tin, the reference for Sn, about 0.1 eV per atom too far below white tin, the metal (against the real difference in Mehl et al., arXiv:2010.07168). So a metal's formation energy can be about 0.1 eV too high for each Sn atom, as our fit to measured intermetallics also finds, with a wide scatter. That changes its energy above the hull only where elemental Sn is a competing phase."], "structure": {"cell": {"a": 9.265, "c": 4.943}, "sites": [["Ba", "2a", 0, 0, 0], ["In", "8i", 0.1524, 0.5839, 0], ["Sn", "4f", 0.2831, 0.2831, 0]], "relaxed_in": "r²SCAN", "starting_structure": "a calculated one from the Alexandria database"}, "values": {"plasma_frequency_eV": 4.13, "rms_fermi_velocity_1e5_m_per_s": 7.36, "resistivity_times_mean_free_path_1e-16_ohm_m2": 23.0, "lowest_plasma_frequency_eV": 3.68, "highest_plasma_frequency_eV": 4.91, "resistivity_times_mean_free_path_along_best_axis_1e-16_ohm_m2": 17.5, "resistivity_times_mean_free_path_along_worst_axis_1e-16_ohm_m2": 27.4}, "ground_state": {"method": "r²SCAN", "program": "dft", "energy_above_hull_meV_per_atom": 85, "magnetic_order": "none"}, "notes_on_the_results": {"notes": ["The plasma frequency is 3.68 eV in the ab plane and 4.91 along c, with a root mean square of 4.13. On their own k-mesh, these sums have 0.37 states per eV and atom at the Fermi level.", "The resistivity times λ is 27.4 × 10⁻¹⁶ Ω m² in the ab plane and 17.5 along c, with a harmonic mean of 23.0."]}, "run_times": {"this_property": ["r²SCAN single point with band energies, 9 runs (14 atoms, 108 k-points): from 13 s (bands at 30 k-points) to 67 s (bands at 858 k-points) on 16 vCPUs, summing to 4.7 min.", "BoltzTraP2, band interpolation and Boltzmann transport, 5 runs (14 atoms, 6 bands): from 3 s (30 irreducible k-points) to 11 s (858 irreducible k-points) on 4 vCPUs (Intel Xeon), summing to 30 s.", "Together these used 77 vCPU-minutes."]}}